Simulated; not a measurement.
{"kind": "a ferroelectric domain wall's energy and its barrier to moving", "material": "Hf₀.₅Zr₀.₅O₂ (ordered, in planes that alternate along b)", "phase": "the polar orthorhombic phase (Pca2₁), with its long axis a, its polar and spacer layers of oxygen stacked along b, and its polar axis c. Its non-polar parent is taken as the cubic fluorite", "condition": "on its own relaxed lattice", "wall": "180° wall on (100), with the tetragonal pattern kept and the polar layers in register", "domains": "B is A under the operation (−a,b,−c) about a cation's site of the cubic fluorite. The tetragonal pattern is the oxygen columns' alternating shift along a.", "route": "As the wall moves, each oxygen stays within its own tetrahedron of cations.", "method": "Plane-wave PAW DFT at 0 K, with no applied field and no zero-point energy, in our DFT code, whose builds are named with the runs below. The main method is r²SCAN+rVV10, on whose forces the structures were relaxed. The periodic cell has 120 sites and two walls, and is 53 Å long. Its first two vectors are the single domain's, and its third was free. The two domains were joined at a plane and relaxed, from 1 start. The learned potential PET-MAD then relaxed 15 shaken or shifted copies of one wall, and DFT tried 1 of the other forms that it found. The step is a climbing elastic band of 9 images, on which one wall moves by 5.25 Å to its next like place, everywhere at once. PET-MAD relaxed 6 starting paths, and DFT 1 of them, with steps that the potential proposed. For those starts and steps, a rough term for long-range electric fields was added to the potential. All that was done again in r²SCAN and PBEsol, each from its own relaxed crystal. The values in LDA and HSE06 are single points on the main method's structures, stretched to each one's own lattice, which tend to agree better than separate relaxations would. Our DFT code's energies are on a 4×4×1 k-mesh through Γ, where the relaxations had it shifted, at a cutoff of 540 eV (510 in HSE06). Its search for lower electronic states was on for each of those points, which were closed shells, without spin. A real wall moves far more easily, by small nuclei and with the help of heat.", "numerical_checks": "In a few early wurtzites and PbTiO₃, VASP's wall energies and barriers on the same structures lay within 3% of these. In 19 walls a search three times as wide changed no energy by over 0.1%, and lowered no barrier by over 3.4 mJ/m² (7%). In short cells of 17 wurtzites and PbTiO₃ the RPA's wall energies lay 3 to 14% over r²SCAN's, and its barriers within 9%. In AgI, CuI and CuBr its energies were 25 to 290% higher, and its barriers up to 41%. In nine fluorites its energies lay within 3%, but for the Pbca wall's, which were about 10 mJ/m² (35 to 71%) lower, and its barriers were up to 54% higher. In longer cells GaN's values moved by under 1%, and the energy and barrier of PbTiO₃'s 90° wall by 1.5 and 11%.", "series": ["Domain walls in Hf₀.₅Zr₀.₅O₂ (ordered, in planes that alternate along b), on its own relaxed lattice, changing the wall", "The 180° wall on (100), with the tetragonal pattern kept and the polar layers in register, moving so that each oxygen stays within its own tetrahedron of cations, in crystals of the fluorite family on their own lattices, changing the crystal"], "lab_check": "No measured wall energy, barrier or binding energy was found for HfO₂ or ZrO₂, so these values are unchecked. Of the first twelve 180° walls calculated in Hf₀.₅Zr₀.₅O₂, the main method's lowest is the one that is locally Pbca, which is the one that has been imaged (PMC8814215). That is a weak test, since earlier calculations agree. A preprint's line scans find more La at two of HfO₂'s walls than in the domains (arXiv:2603.15041), and our mark, set beforehand, was that La paired with a vacancy binds by over 0.05 eV at more than half of the walls. It does so at four of the six that were calculated, one of them by only 0.07 eV, and the other two give no binding, since the vacancy hops. That too is weak, as it tests only a sign, and our rule for telling a hop was settled after those runs.", "wall_energy_mJ_per_m2": {"r²SCAN+rVV10": 246.7, "r²SCAN": 220.2, "PBEsol": 214.9, "LDA": 237.7, "HSE06": 195.4}, "barrier_to_one_step_mJ_per_m2": {"r²SCAN+rVV10": 90.9, "r²SCAN": 96.8, "PBEsol": 100.4, "LDA": 99.6, "HSE06": 96.8}, "agreement": "The methods agree on the sign of the wall's energy, and span 21% of the largest value. The methods agree on the sign of the barrier, and span 9% of the largest value.", "frame": "The wall lies in the xy plane, with the domain A above it and B below, and a step moves it upwards, so that B grows. From the non-polar parent, A's cations are shifted against its anions towards +x, and B's towards −x, and at a 90° wall both towards +z as well. A row is a line of atoms along x.", "in_r²SCAN+rVV10": {"single_domain": {"lattice_Å": {"a": 5.251, "b": 5.039, "c": 5.063}, "change_of_polarisation_as_the_wall_passes_by_Berry_phases_µC_per_cm2": 108.1}, "expansion_across_the_wall_pm": 2, "offset_of_A's_cation_lattice_from_B's_along_x_and_y_pm": [35, 32], "rows_across_the_wall": {"columns": "element, height above the wall (Å), shift along x (Å) from the middle of its four cations in the cubic parent", "rows": ["O -7.9 0.543", "O -7.9 0.002", "O -5.2 0.560", "O -5.2 0.012", "O -2.6 0.437", "O -2.6 0.004", "O 0.0 0.017", "O 0.0 0.003", "O 2.6 -0.470", "O 2.6 -0.011", "O 5.3 -0.526", "O 5.3 -0.002", "O 7.9 -0.579", "O 7.9 -0.012"]}, "bonds_and_charges": {"about": "An ion's neighbours are the counter-ions within 1.27 times the mean of its three shortest bonds.", "in_a_domain": {"O": {"least_and_most_Bader_charge": [-1.36, -1.35]}, "Hf": {"ions_by_number_of_neighbours": {"7": 2}, "shortest_mean_longest_bond_Å": [2.03, 2.144, 2.227], "least_and_most_Bader_charge": [2.73, 2.73]}, "Zr": {"ions_by_number_of_neighbours": {"7": 2}, "shortest_mean_longest_bond_Å": [2.035, 2.16, 2.257], "least_and_most_Bader_charge": [2.69, 2.69]}}, "within_2.9_Å_of_the_wall": {"O": {"least_and_most_Bader_charge": [-1.37, -1.34]}, "Hf": {"ions_by_number_of_neighbours": {"7": 2}, "shortest_mean_longest_bond_Å": [2.027, 2.14, 2.288], "least_and_most_Bader_charge": [2.73, 2.73]}, "Zr": {"ions_by_number_of_neighbours": {"7": 2}, "shortest_mean_longest_bond_Å": [2.03, 2.155, 2.3], "least_and_most_Bader_charge": [2.69, 2.69]}}, "the_same_at_the_top_of_the_step": {"Zr": {"ions_by_number_of_neighbours": {"6": 1, "7": 2}, "shortest_mean_longest_bond_Å": [2.023, 2.152, 2.306], "least_and_most_Bader_charge": [2.68, 2.69]}, "Hf": {"ions_by_number_of_neighbours": {"7": 2, "8": 1}, "shortest_mean_longest_bond_Å": [2.031, 2.163, 2.372], "least_and_most_Bader_charge": [2.73, 2.75]}, "O": {"least_and_most_Bader_charge": [-1.36, -1.34]}}}, "step": {"wall's_area_in_the_cell_Å2": 25.5, "images'_energies_meV": [0, 12, 29, 83, 122, 56, 145, 92, 23, 10, 0], "share_of_the_step's_dipole_by_formal_charges": [0.0, 0.03, 0.04, 0.12, 0.24, 0.51, 0.76, 0.89, 0.98, 0.97, 1.0], "furthest_move": "O, by 1.04 Å"}}, "in_r²SCAN": {"lattice_Å": {"a": 5.265, "b": 5.051, "c": 5.078}, "change_of_polarisation_as_the_wall_passes_by_Berry_phases_µC_per_cm2": 104.1}, "in_PBEsol": {"lattice_Å": {"a": 5.242, "b": 5.034, "c": 5.056}, "change_of_polarisation_as_the_wall_passes_by_Berry_phases_µC_per_cm2": 109.1}, "band_edges": {"about": "On the k-mesh, with the potentials lined up in the middles of the domains.", "r²SCAN+rVV10": {"gap_of_a_single_domain_eV": 4.585, "gap_of_the_cell_with_walls_eV": 4.464, "shifts_of_its_valence_and_conduction_edges_eV": [0.04, -0.08]}, "HSE06": {"gap_of_a_single_domain_eV": 5.721, "gap_of_the_cell_with_walls_eV": 5.61, "shifts_of_its_valence_and_conduction_edges_eV": [0.04, -0.07]}}, "structure_in_r²SCAN+rVV10": {"about": "The atoms within 5.5 Å of the plane where the domains were joined, in Å.", "cell": [[5.063, 0.0, 0.0], [0.0, 5.039, 0.0], [-0.001, 0.0, 52.547]], "atoms": ["O 1.059 3.798 -5.357", "O 3.593 3.794 -5.140", "O 1.601 1.413 -4.667", "Zr -0.215 2.399 -4.096", "Hf 2.306 -0.265 -3.776", "O 1.051 3.431 -2.745", "O 3.589 3.411 -2.498", "O 1.453 0.810 -2.109", "O 4.054 0.755 -3.186", "Hf -0.194 -0.293 -1.473", "Zr 2.306 2.404 -1.153", "O 1.223 3.882 -0.130", "O 3.772 3.637 0.120", "O 1.293 1.405 0.501", "O 3.730 1.055 -0.477", "Zr 0.113 2.742 1.470", "Hf 2.688 0.042 1.154", "O 1.393 4.124 2.497", "O 3.932 4.098 2.743", "O 0.901 1.718 3.216", "O 3.506 1.653 2.107", "Hf 0.142 0.056 4.106", "Zr 2.685 2.719 3.786", "O 1.409 3.743 5.145", "O 3.942 3.734 5.361", "O 3.425 1.053 4.685"]}, "run_times": ["r²SCAN+rVV10 relaxation of the unit cell in our DFT code, with starts or steps proposed by the learned potential PET-MAD, and its Berry phases (12 atoms): 61 s on 8 vCPUs (AMD EPYC).", "r²SCAN+rVV10 relaxations and elastic bands of a clean wall in our DFT code, with starts or steps proposed by the learned potential PET-MAD and a rough term for long-range fields (120 atoms): 4,288 s on 16 vCPUs (AMD EPYC).", "r²SCAN+rVV10 single points in our DFT code, with a search for lower electronic states (120 atoms): 665 s on 16 vCPUs (Intel Xeon).", "LDA relaxation of the unit cell in our DFT code, with starts or steps proposed by the learned potential PET-MAD, and its Berry phases (12 atoms): 61 s on 8 vCPUs (AMD EPYC).", "LDA single points in our DFT code, with a search for lower electronic states (120 atoms): 161 s on 16 vCPUs (AMD EPYC).", "HSE06 relaxation of the unit cell in our DFT code, with starts or steps proposed by the learned potential PET-MAD (12 atoms): 113 s on 8 vCPUs (AMD EPYC 9755).", "HSE06 single points in our DFT code, with a search for lower electronic states (120 atoms): 6,680 s on 32 vCPUs (AMD EPYC 9755).", "r²SCAN relaxation of the unit cell in our DFT code, with starts or steps proposed by the learned potential PET-MAD, and its Berry phases (12 atoms): 75 s on 8 vCPUs (AMD EPYC).", "r²SCAN relaxations and elastic bands of a clean wall in our DFT code, with starts or steps proposed by the learned potential PET-MAD and a rough term for long-range fields (120 atoms): 3,092 s on 16 vCPUs (AMD EPYC).", "r²SCAN single points in our DFT code, with a search for lower electronic states (120 atoms): 645 s on 16 vCPUs (AMD EPYC).", "PBEsol relaxation of the unit cell in our DFT code, with starts or steps proposed by the learned potential PET-MAD, and its Berry phases (12 atoms): 74 s on 8 vCPUs (AMD EPYC).", "PBEsol relaxations and elastic bands of a clean wall in our DFT code, with starts or steps proposed by the learned potential PET-MAD and a rough term for long-range fields (120 atoms): 4,546 s on 16 vCPUs (Intel Xeon).", "PBEsol single points in our DFT code, with a search for lower electronic states (120 atoms): 202 s on 16 vCPUs (AMD EPYC)."]}